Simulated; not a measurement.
{"formula": "BaRhBiSb", "space_group": "Cmcm", "property": "Mössbauer parameters", "of": {"nucleus": "121Sb"}, "method": {"name": "r²SCAN+rVV10", "program": "dft", "known_error": "In our tests its isomer shifts missed 16 measured ones by 0.5 mm/s on average, and its quadrupole couplings missed 83 measured ones of various elements, three of them Sb's, by 10% in the median."}, "notes": ["The parameters are for atoms at rest. Velocities are for the γ ray of 37.13 keV. The coupling is eQVzz, for the ground level's tabulated quadrupole moment Q of −543 mb (Stone, IAEA, INDC(NDS)-0833, 2021).", "The isomer shift is against InSb, from the density at the nucleus by a straight line that is fitted to the measured shifts of 16 sites. In our tests that line put InSb itself at +0.47 mm/s, and not at zero. How well it ranks similar crystals hasn't been tested.", "Spin–orbit coupling is left out, which can move the gradients at and beside Bi and Sb. In our tests it moved some heavy elements' by next to nothing, and Bi's in Bi₂Se₃ by over half."], "values": {"sites": {"Sb": {"isomer_shift_mm_per_s": -0.54, "quadrupole_coupling_mm_per_s": -12.85, "Vzz_1e21_V_per_m2": 29.3, "asymmetry": 0.59, "Vzz_axis": "along c"}}}, "structure": {"cell": {"a": 4.91, "b": 18.751, "c": 4.921}, "sites": [["Ba", "4c", 0, 0.1049, 0.25], ["Rh", "4c", 0, 0.3176, 0.25], ["Bi", "4c", 0, 0.7492, 0.25], ["Sb", "4c", 0, 0.4539, 0.25]], "relaxed_in": "r²SCAN+rVV10", "starting_structure": "a calculated one from the Open Quantum Materials Database"}, "ground_state": {"method": "r²SCAN+rVV10", "program": "dft", "energy_above_hull_meV_per_atom": 69, "magnetic_order": "none"}, "notes_on_the_results": {"notes": ["By Löwdin's projections, Sb's valence shell holds 1.61 s and 3.43 p electrons, of which the p orbital along the axis of Vzz holds 0.96 electrons, and the two across it 1.23 each on average. These counts move charge from anions to cations, so they compare only between sites with like neighbours, and to about 0.03 electron. In our tests such counts followed large changes of a gradient, but not always those of about 10%. In a few test crystals an s electron was worth about −19 mm/s of shift, and a p electron +1."]}, "run_times": {"this_property": ["r²SCAN+rVV10 single point with electric field gradients, 2 runs (8 atoms): 33 s (972 k-points) and 57 s (1,944 k-points) on 16 vCPUs (Intel Xeon).", "r²SCAN+rVV10 single point (8 atoms, 400 k-points): 8 s on 16 vCPUs (AMD EPYC).", "Together these used 26 vCPU-minutes."]}}